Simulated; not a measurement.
{"formula": "BiAs2S4", "space_group": "P1", "property": "effective masses", "method": {"name": "r²SCAN+rVV10 without spin–orbit coupling or phonons, as the bare bands' conductivity masses, averaged over each edge's carriers at 300 K", "program": "The DFT code and BoltzTraP2 26.3.1", "known_error": "Without spin–orbit coupling, masses in compounds of Tl, Pb, Bi, Po or At can be far off, and in our tests on two lead chalcogenides were about four times the measured ones or more."}, "notes": ["A carrier's mass is the harmonic mean over directions.", "The distance to the next band is the least at one k-point, among the states within 0.1 eV of the edge.", "Spin–orbit coupling on its heavy atoms can change the masses markedly.", "Coordinates of k are in the reciprocal axes of the conventional cell.", "The remaining notes are on the crystal's structure and ground state.", "Without spin–orbit coupling, the gap in r²SCAN+rVV10 of a compound of Pb, Bi or Po can be far wider than the real one, as it is in PbTe and Bi₂Te₃.", "With spin–orbit coupling a gap in r²SCAN+rVV10 is usually too narrow, so it needn't be nearer the real one than the gap without."], "values": {"electron_mass_mₑ": 0.96, "electron_masses_by_direction_mₑ": {"along [101]": 0.45, "at 13° from [1−1−1]": 1.9, "at 16° from the normal to the ac plane": 2.8}, "electron_density_of_states_mass_mₑ": 2.4, "effective_density_of_conduction_states_at_300_K_per_cm3": 9.2e+19, "conduction_bottom_at": "near k = (0.28, −0.56, 0.27)", "distance_to_the_next_conduction_band_eV": 0.18, "hole_mass_mₑ": 1.3, "hole_masses_by_direction_mₑ": {"at 23° from [110]": 0.98, "at 13° from [1−1−1]": 1.2, "at 21° from [01−1]": 2.5}, "hole_density_of_states_mass_mₑ": 1.9, "effective_density_of_valence_states_at_300_K_per_cm3": 6.7e+19, "valence_top_at": "near k = (0, −0.44, 0.33)", "distance_to_the_next_valence_band_eV": 0.26}, "structure": {"cell": {"a": 7.033, "b": 7.358, "c": 7.817, "alpha": 98.87, "beta": 109.88, "gamma": 108.39}, "sites": [["Bi", "1a", 0, 0, 0], ["Bi", "1a", 0.2053, 0.4585, 0.7309], ["As", "1a", 0.1472, 0.7736, 0.4078], ["As", "1a", 0.626, 0.3143, 0.3332], ["As", "1a", 0.6443, 0.2437, 0.8476], ["As", "1a", 0.6498, 0.6596, 0.4596], ["S", "1a", 0.2532, 0.7986, 0.1764], ["S", "1a", 0.3595, 0.2219, 0.5792], ["S", "1a", 0.3915, 0.2979, 0.0425], ["S", "1a", 0.5547, 0.9369, 0.8821], ["S", "1a", 0.8205, 0.8031, 0.2839], ["S", "1a", 0.863, 0.1572, 0.693], ["S", "1a", 0.9212, 0.6924, 0.7318], ["S", "1a", 0.9773, 0.4051, 0.3378]], "relaxed_in": "r²SCAN+rVV10", "starting_structure": "a calculated one from the Alexandria database"}, "ground_state": {"method": "r²SCAN+rVV10", "program": "dft", "energy_above_hull_meV_per_atom": 90, "magnetic_order": "none"}, "run_times": {"this_property": ["r²SCAN+rVV10 single point with band energies, 5 runs (14 atoms, 36 k-points): from 16 s (bands at 91 k-points) to 44 s (bands at 320 k-points) on 16 vCPUs (AMD EPYC), summing to 2.6 min.", "r²SCAN+rVV10 single point with band energies (14 atoms, 36 k-points, bands at 1 k-point): 16 s on 4 vCPUs (AMD EPYC).", "BoltzTraP2, band interpolation and Boltzmann transport (14 atoms, 4 bands, 612 irreducible k-points): 7 s on 4 vCPUs (AMD EPYC).", "Together these used 43 vCPU-minutes."]}}